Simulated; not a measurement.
{"formula": "C12H10BrCuN6", "space_group": "P-1", "property": "orbital make-up of the electronic states", "method": {"name": "r²SCAN+rVV10, with Löwdin's projections of the states", "program": "our DFT code", "known_error": "In our tests on 61 crystals, our DFT code and VASP agreed within 0.05 eV on a centre and 1 point on a share nine times in ten, but another choice of orbitals often changes a share by 10 to 60% of itself, and typically moves a centre by 0.1 eV, or by 0.3 for an early metal's d and 0.7 for a metal's p."}, "notes": ["Our DFT code projects the states on free atoms' orbitals, made orthogonal by Löwdin's method, and our own script averages over energy, so counts and shares are approximate.", "A shell's centre is the mean energy of the middle 80% of its filled states, over all its element's atoms, and its marks are the means around their 10% and 90% points. Its count includes its share of the bonds, so a formally empty shell has one too.", "Energies are from the valence-band top, and states are counted down to −12 eV. A shell may have gaps between its marks, so its centre is a mean and needn't be a level. Weight in a distant band can pull a mark far out, and the centre too.", "The shares of the highest filled and the lowest empty state are means over any states that are degenerate with them. Those within 0.3 eV can differ, since a flatter band nearby can outweigh that state.", "The rest of the states lies in shells that aren't named, such as most elements' outer s, or in no orbital, as between the atoms. Most metals' empty p shells aren't projected on, so their neighbours' counts and shares take in part of that weight.", "These states are calculated without spin–orbit coupling, which would split Br 4p.", "The remaining notes are on the crystal's structure and ground state.", "r²SCAN binds monovalent Cu in halides too weakly against divalent Cu and the metal, by 0.3 to 0.5 eV for each Cu atom in our tests against measurement. So it makes the real CuCl, CuBr and CuI unstable, and halides with less Cu too stable.", "r²SCAN+rVV10 puts Cu's and Ag's filled d levels too high, so such a compound's gap is typically 0.6 to 1.1 eV too narrow, and can close."], "caution": "Some of these results are doubtful; see the notes after them.", "values": {"filled_shells": {"Cu 3d": {"electrons_per_atom": 9.7, "centre_eV": -0.86, "lower_mark_eV": -3.2, "upper_mark_eV": -0.2}, "C 2p": {"electrons_per_atom": 2.4, "centre_eV": -6.33, "lower_mark_eV": -9.7, "upper_mark_eV": -2.9}, "N 2p": {"electrons_per_atom": 3.2, "centre_eV": -6.06, "lower_mark_eV": -10.3, "upper_mark_eV": -2.7}, "H 1s": {"electrons_per_atom": 0.6, "centre_eV": -7.45, "lower_mark_eV": -10.1, "upper_mark_eV": -4.8}, "Br 4p": {"electrons_per_atom": 5.7, "centre_eV": -2.31, "lower_mark_eV": -3.3, "upper_mark_eV": -1.0}}, "shares_within_0.3_eV_of_the_valence_band_top_percent": {"Cu 3d": 70, "N 2p": 12, "C 2p": 6, "Br 4p": 4, "H 1s": 1, "the rest": 7}, "shares_within_0.3_eV_of_the_conduction_band_bottom_percent": {"C 2p": 73, "N 2p": 20, "Cu 3d": 1, "H 1s": 1, "the rest": 5}, "shares_of_the_highest_filled_state_percent": {"Cu 3d": 71, "N 2p": 13, "C 2p": 5, "Br 4p": 3, "H 1s": 1, "the rest": 7}, "shares_of_the_lowest_empty_state_percent": {"C 2p": 74, "N 2p": 19, "Cu 3d": 1, "H 1s": 1, "the rest": 5}}, "structure": {"cell": {"a": 7.326, "b": 9.185, "c": 9.574, "alpha": 97.81, "beta": 105.17, "gamma": 90.77}, "sites": [["Cu", "2i", 0.1399, 0.327, 0.3088], ["C", "2i", 0.1115, 0.6227, 0.2245], ["C", "2i", 0.1257, 0.775, 0.2445], ["C", "2i", 0.1556, 0.8513, 0.3846], ["C", "2i", 0.1554, 0.6173, 0.47], ["C", "2i", 0.1694, 0.7698, 0.4995], ["C", "2i", 0.1864, 0.842, 0.6475], ["C", "2i", 0.2526, 0.1655, 0.0631], ["C", "2i", 0.266, 0.0039, 0.8451], ["C", "2i", 0.3456, 0.1309, 0.9536], ["C", "2i", 0.4439, 0.6602, 0.9329], ["C", "2i", 0.454, 0.3676, 0.1702], ["C", "2i", 0.4991, 0.7782, 0.0447], ["N", "2i", 0.0701, 0.8206, 0.729], ["N", "2i", 0.1181, 0.9234, 0.8512], ["N", "2i", 0.1272, 0.5432, 0.335], ["N", "2i", 0.3153, 0.9536, 0.7196], ["N", "2i", 0.3022, 0.2818, 0.1675], ["N", "2i", 0.4833, 0.9901, 0.6864], ["H", "2i", 0.0885, 0.5597, 0.1163], ["H", "2i", 0.112, 0.8332, 0.1514], ["H", "2i", 0.1652, 0.9709, 0.4043], ["H", "2i", 0.1316, 0.098, 0.0655], ["H", "2i", 0.1707, 0.5514, 0.5578], ["H", "2i", 0.3223, 0.5882, 0.9256], ["H", "2i", 0.4239, 0.7997, 0.1279], ["H", "2i", 0.4578, 0.0756, 0.6258], ["H", "2i", 0.4802, 0.1007, 0.3732], ["H", "2i", 0.4918, 0.4608, 0.2572], ["Br", "2i", 0.3475, 0.2883, 0.5524]], "relaxed_in": "r²SCAN+rVV10", "starting_structure": "a measured one from the Crystallography Open Database"}, "ground_state": {"method": "r²SCAN+rVV10", "program": "our DFT code", "energy_above_hull_meV_per_atom": 255, "magnetic_order": "none"}, "notes_on_the_results": {"notes": ["What a shell has below the lowest energy that is counted, as in the 2s bands of N, O and F, is left out, so its count can be short. That limit may run through a band here, so the marks and centres of N 2p and H 1s may depend on it.", "The remaining notes are on the crystal's structure and ground state.", "Its volume ends 7% smaller than in the measured structure from which it began. The calculation leaves out thermal and zero-point expansion."]}, "run_times": {"this_property": ["Our DFT code, r²SCAN+rVV10 single point with density of states (60 atoms, 36 k-points, 288-point k-mesh for the density of states): 2.4 min on 16 vCPUs (AMD EPYC)."]}}